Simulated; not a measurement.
{"formula": "PbZrO3", "space_group": "Pbam", "property": "vacancy", "of": {"defect": "Zr vacancy", "charge": 0}, "method": {"name": "r²SCAN supercell, relaxed in a fixed cell", "program": "dft", "known_error": "In 25 pure metals the vacancy's energy was 0.3 eV from the measured one on average and up to 1.1 eV off, and five vacancies other than O's in compounds with a gap were 0.2 to 1.1 eV too low; no alloy or metallic compound was checked, and of magnetic compounds only two oxides, whose O vacancies were 0.3 and 0.9 eV too high."}, "notes": ["Only the neutral defect was calculated, though in a crystal with a gap a charged one may cost less.", "The values leave out spin–orbit coupling.", "The remaining notes are on the crystal's structure and ground state.", "The gap in r²SCAN is typically 20 to 30% too narrow, by our tests.", "With spin–orbit coupling a gap in r²SCAN is usually too narrow, so it needn't be nearer the real one than the gap without."], "caution": "The crystal's structure or ground state is in some doubt; see the notes after the results.", "values": {"formation_energy_with_its_atom_put_in_its_element_eV": null, "element_as": null, "change_of_net_moment_muB": null}, "structure": {"cell": {"a": 5.917, "b": 11.825, "c": 8.221}, "sites": [["Pb", "4g", 0.2027, 0.1302, 0], ["Pb", "4h", 0.1936, 0.1243, 0.5], ["Zr", "8i", 0.2397, 0.3762, 0.2504], ["O", "4e", 0, 0, 0.2964], ["O", "4f", 0, 0.5, 0.269], ["O", "4g", 0.1987, 0.9031, 0], ["O", "4h", 0.2233, 0.8444, 0.5], ["O", "8i", 0.0328, 0.2383, 0.2205]], "relaxed_in": "r²SCAN", "starting_structure": "a measured one from the Crystallography Open Database"}, "ground_state": {"method": "r²SCAN", "program": "dft", "energy_above_hull_meV_per_atom": 34, "magnetic_order": "none"}, "notes_on_the_results": {"notes": ["Its energy isn't settled. Of the 36 atoms over 5.1 Å away, it moves 1 by more than the 0.5 Å that is allowed. The largest such move is O's 0.57 Å, so the supercell may be too small for it, or the crystal unstable. In a supercell of 80 atoms that repeats every 10.1 Å, the calculation gave 13.95 eV for the vacancy, against ω-Zr (space group P6/mmm, lower in r²SCAN than its usual form). Relaxed again without the vacancy, the supercell stays 0.14 eV above the undistorted crystal, so the vacancy is set against the undistorted one, with only 0.05 eV taken off for that. A lone vacancy's energy in this crystal may be very different, so nothing here counts as a value. A learned potential (PET-OMat) gave DFT its first guess. Six further starting structures for DFT had a new bond or two between the vacancy's anions. Those gave no clearly lower form.", "The remaining notes are on the crystal's structure and ground state.", "The ground state's band edges weren't searched for again with spin–orbit coupling, so its gap with that may be too wide."]}, "run_times": {"this_property": ["The learned potential PET-OMat, relaxations of a supercell with a vacancy (79 atoms, 1 defect position): 1.8 min on 16 vCPUs (Intel Xeon).", "r²SCAN relaxation in a fixed cell, 2 runs (8 k-points, 11 steps): 6 s (79 atoms) and 6 s (80 atoms) on one H100 GPU.", "r²SCAN relaxation in a fixed cell, 8 runs (79 atoms, 8 k-points): from 68 s (15 steps) to 3.2 min (22 steps) on 16 vCPUs (AMD EPYC), summing to 16 min.", "r²SCAN single point, 21 runs: from 24 s (79 atoms, 8 k-points) to 69 s (79 atoms, 8 k-points, spin-polarised) on 16 vCPUs (AMD EPYC), summing to 18 min.", "r²SCAN single point (79 atoms, 8 k-points, spin-polarised): 4 s on one H100 GPU.", "r²SCAN single point, 2 runs (40 atoms): 22 s (16 k-points) and 38 s (32 k-points) on 4 vCPUs (Intel Xeon 6975P-C).", "Together these used 9.6 vCPU-hours and 16 s of an H100.", "Its runs, timed or not, include those on the perfect crystal, but not any shared ones behind its element's energy."]}}